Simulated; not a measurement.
{"formula": "V3PdPt4", "space_group": "Pmmm", "property": "relaxed structure and formation energy", "method": {"name": "r²SCAN", "program": "dft", "known_error": "On magnetic metals in our tests, it missed measured formation enthalpies by 0.08 eV per atom and volumes by 2% on average. Its competing phases and elements may have used any of our builds. Put on one zero, their energies agreed within 0.13 meV per atom in nine of ten, but about one magnetic run in fifty ended in another state."}, "notes": ["A learned potential took the relaxation's first steps, and DFT finished it. No distortion of lower symmetry was looked for, except any that an order of spins or orbitals brings, so the crystal may be unstable against one.", "The values with spin–orbit coupling rest on a further run, with no atom moved and the spins started along c. All the others leave it out.", "The hull is built from a list of measured and predicted phases of these elements, in the same method. Most of those were relaxed by a learned potential and then loosely by DFT, which in a few left the potential's cell as it was.", "In our tests the cohesive energies of 22 transition metals missed by 0.4 eV per atom on average, and a compound carries its elements' errors in proportion.", "The states at the Fermi level are averaged over about 0.1 eV.", "A label such as V1 counts that element's sites, in the structure's order.", "The formation energy is relative to bcc V, fcc Pd (ferromagnetic in r²SCAN, unlike the real metal; the moments lower that metal by about 10 meV per Pd atom) and fcc Pt.", "Our list of phases has no other structure of this formula, so none was compared.", "r²SCAN can give a metal moments that are too large, or that the real one lacks, and can choose the wrong order.", "r²SCAN's large moments on V made several metals' volumes over 5% too large in our tests."], "caution": "Some of these results are doubtful; see the notes after them.", "values": {"formation_energy_eV_per_atom": -0.547, "energy_above_hull_meV_per_atom": 40, "cohesive_energy_eV_per_atom": 5.65, "band_gap_eV": 0.0, "states_at_fermi_level_per_eV_per_atom": 0.69, "unenhanced_sommerfeld_coefficient_mJ_per_K2_per_mol_of_atoms": 1.62, "density_g_per_cm3": 14.86, "volume_Å3_per_atom": 14.52, "magnetic_order": "antiferromagnetic", "kind_of_order_is_decided_in_this_method": true, "net_moment_μB_per_formula_unit": 0.0, "formation_energy_with_spin_orbit_eV_per_atom": -0.539, "band_gap_with_spin_orbit_eV": 0.0, "states_at_fermi_level_with_spin_orbit_per_eV_per_atom": 0.71, "dimensions_of_bonding": 3, "is_polar": false, "nearest_neighbours_Å": {"Pt–Pt": 2.71, "V–Pt": 2.71, "Pd–Pt": 2.74}, "neighbours": {"V1": "8 Pt (4 at 2.71 and 4 at 2.74 Å) and 4 V at 2.73 Å [cuboctahedron]", "V2": "8 Pt (2 at 2.72, 4 at 2.74 and 2 at 2.75 Å), 2 V at 2.73 Å and 2 Pd at 2.75 Å [cuboctahedron]", "Pd": "8 Pt (4 at 2.74 and 4 at 2.76 Å) and 4 V at 2.75 Å [cuboctahedron]", "Pt1": "4 Pt at 2.71 Å and 8 V (4 at 2.72 and 4 at 2.74 Å) [cuboctahedron]", "Pt2": "4 Pd at 2.74 Å, 4 V at 2.75 Å and 4 Pt at 2.77 Å [cuboctahedron]", "Pt3": "6 V (2 at 2.71 and 4 at 2.74 Å), 4 Pt (2 at 2.71 and 2 at 2.77 Å) and 2 Pd at 2.76 Å [cuboctahedron]"}, "shortest_distances_of_other_pairs_Å": {"Pd–Pd": 3.87}, "lowest_mixture_of_other_formulas": [{"formula": "VPt2", "space_group": "Immm", "share_of_atoms": 0.375, "formation_energy_eV_per_atom": -0.615, "structure_is_from": "the Materials Project"}, {"formula": "VPdPt", "space_group": "Cmcm", "share_of_atoms": 0.375, "formation_energy_eV_per_atom": -0.498, "structure_is_from": "our own calculations"}, {"formula": "VPt", "space_group": "Pmma", "share_of_atoms": 0.25, "formation_energy_eV_per_atom": -0.678, "structure_is_from": "the Materials Project"}], "energy_above_that_mixture_meV_per_atom": 40}, "structure": {"cell": {"a": 3.877, "b": 3.867, "c": 7.749}, "sites": [["V", "1a", 0, 0, 0], ["V", "2s", 0.5, 0, 0.2475], ["Pd", "1c", 0, 0, 0.5], ["Pt", "1f", 0.5, 0.5, 0], ["Pt", "1h", 0.5, 0.5, 0.5], ["Pt", "2r", 0, 0.5, 0.245]], "relaxed_in": "r²SCAN", "before_relaxation": {"source": "a calculated one from the Alexandria database", "space_group": "Pmmm", "cell": {"a": 3.863, "b": 3.919, "c": 7.706}, "sites": [["V", "1a", 0, 0, 0], ["V", "2s", 0.5, 0, 0.2391], ["Pd", "1c", 0, 0, 0.5], ["Pt", "1f", 0.5, 0.5, 0], ["Pt", "1h", 0.5, 0.5, 0.5], ["Pt", "2r", 0, 0.5, 0.2449]]}}, "notes_on_the_results": {"notes": ["In its magnetic order, a distortion shifts atoms by up to 0.02 Å, which is averaged out in the structure that is given."]}, "run_times": {"relaxation_and_ground_state": ["The learned potential PET-OMat, first guess at the structure, which DFT may not use (8 atoms): 9 s on 4 vCPUs (AMD EPYC).", "r²SCAN single point, 8 runs (8 atoms): from 10 s (392 k-points, light settings) to 32 s (392 k-points, spin-polarised, light settings) on 4 vCPUs (AMD EPYC), summing to 2.8 min.", "r²SCAN single point, 17 runs (spin-polarised): from 11 s (16 atoms, 192 k-points, light settings) to 50 s (16 atoms, 400 k-points) on 16 vCPUs (AMD EPYC), summing to 5.9 min.", "r²SCAN relaxation, with its SCF unconverged (8 atoms, 320 k-points, spin-polarised): 74 s on 16 vCPUs (AMD EPYC).", "r²SCAN relaxation (8 atoms, 320 k-points, spin-polarised, 7 steps): 5.2 min on 16 vCPUs (AMD EPYC).", "r²SCAN relaxation, 4 runs (spin-polarised): from 25 s (8 atoms, 800 k-points, 4 steps) to 76 s (16 atoms, 400 k-points, 4 steps) on 16 vCPUs (AMD EPYC), summing to 3.4 min.", "r²SCAN single point with band energies (16 atoms, 400 k-points, bands at 160 k-points, spin-polarised): 81 s on 16 vCPUs (AMD EPYC).", "r²SCAN single point with density of states (16 atoms, 96 k-points, 768-point k-mesh for the density of states, spin-polarised): 40 s on 16 vCPUs (AMD EPYC).", "r²SCAN+SOC single point with density of states (16 atoms, 96 k-points, 768-point k-mesh for the density of states): 98 s on 16 vCPUs (AMD EPYC).", "Together these used 5.3 vCPU-hours."]}}